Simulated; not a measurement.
{"series": "Wet etching by HCl, with 3 further water molecules: Si–NH₂, with NH₂ or OH on the centre", "what_changes": "the number of OH groups on the centre", "about": "These values are gathered from the members' own records, and the series may have further members that aren't given here. A pair of members is compared in the methods that have both. The methods disagree on it if two put it in opposite orders, each by more than any stated margin, and it's otherwise too close to tell if one is within that margin. Signs are counted likewise. A percentage is null where the mean size is within the margin. Agreement between methods doesn't show that they're right.", "quantities": [{"quantity": "the free-energy barrier at 25 °C, in kJ/mol, as the largest rise from the separate reactants, their complex or an intermediate", "methods_and_checks": ["Each cluster is a free molecule, whose name gives the bond that breaks after a dash, or as atoms 1 and 2 of its SMILES, and one step's rate isn't a film's etch rate. The functionals' values are def2-TZVPD single points by PySCF 2.15.1, in SMD water unless another continuum is named, on B3LYP-D4's structures, which a learned potential proposed, and with B3LYP-D4's vibrations. Any CCSD(T) is Psi4 1.11's DLPNO, with MP2's correction to the basis limit and ωB97M-V's solvation. The separate reactants are the cluster alone, and the etchant with its waters, each at 1 mol/L but for water, which is pure. Every method's barrier is along the path whose top is the lowest found by ωB97M-V, though it may start from a minimum beside that path, and every method's highest free energy is on that same path, which needn't be the lowest by the other methods. These calculations missed their check against measurements. ωB97M-V's barriers are 13 kJ/mol (17%) off on average for molecules in water, and order 49 of 53 clearly different pairs rightly, but its differences are about as far off as the measured ones are large. Against films' etch rates it's 27 kJ/mol (30%) off for Si, Ge and their compounds, and 44 (54%) too low for metals' oxides. It orders only 24 of 35 clear pairs of films rightly, and wrongly makes nitride faster than silica in dilute HF, and Ge slower than Si in H₂O₂.", "The etchant's parts start together, and the cost of bringing them together from a dilute bath is left out."], "members": [{"member": "Si(NH₂)₃–NH₂", "note": "Direct. Its zero leaves out the coming together of Cl⁻ and H₃O⁺ from a dilute bath, whose free energy is +22 kJ/mol by ωB97M-V at 1 mol/L, from three waters round each. Its record lists a doubt.", "ωB97M-V": 48.9, "PBE0-D3(BJ)": 55.6, "r²SCAN-D4": 52.9, "LC-ωPBE-D3(BJ)": 51.7, "CCSD(T)": 47.9, "ωB97M-V in C-PCM": 58.1}, {"member": "Si(OH)₃–NH₂", "note": "Associative. Its zero leaves out the coming together of Cl⁻ and H₃O⁺ from a dilute bath, whose free energy is +22 kJ/mol by ωB97M-V at 1 mol/L, from three waters round each.", "ωB97M-V": 43.5, "PBE0-D3(BJ)": 55.8, "r²SCAN-D4": 53.1, "LC-ωPBE-D3(BJ)": 47.3, "CCSD(T)": 44.8, "ωB97M-V in C-PCM": 48.8}], "agreement": {"margin": 4.0, "all methods": {"on_each_member's_sign": {"agree": 2, "disagree": 0}, "on_each_pair's_order": {"agree": 0, "disagree": 0, "too_close_to_tell": 1}}, "PBE0-D3(BJ) against ωB97M-V": {"on_each_member's_sign": {"agree": 2, "disagree": 0}, "on_each_pair's_order": {"agree": 0, "disagree": 0, "too_close_to_tell": 1}, "mean_difference": 9.5, "mean_absolute_difference_as_percent_of_the_mean_size": 20.6, "mean_absolute_difference_in_changes_between_members_as_percent_of_their_mean_size": 103.7}, "r²SCAN-D4 against ωB97M-V": {"on_each_member's_sign": {"agree": 2, "disagree": 0}, "on_each_pair's_order": {"agree": 0, "disagree": 0, "too_close_to_tell": 1}, "mean_difference": 6.8, "mean_absolute_difference_as_percent_of_the_mean_size": 14.7, "mean_absolute_difference_in_changes_between_members_as_percent_of_their_mean_size": 103.7}, "LC-ωPBE-D3(BJ) against ωB97M-V": {"on_each_member's_sign": {"agree": 2, "disagree": 0}, "on_each_pair's_order": {"agree": 1, "disagree": 0}, "mean_difference": 3.3, "mean_absolute_difference_as_percent_of_the_mean_size": 7.1, "mean_absolute_difference_in_changes_between_members_as_percent_of_their_mean_size": 18.5}, "CCSD(T) against ωB97M-V": {"on_each_member's_sign": {"agree": 2, "disagree": 0}, "on_each_pair's_order": {"agree": 0, "disagree": 0, "too_close_to_tell": 1}, "mean_difference": 0.15, "mean_absolute_difference_as_percent_of_the_mean_size": 2.5, "mean_absolute_difference_in_changes_between_members_as_percent_of_their_mean_size": 42.6}, "ωB97M-V in C-PCM against ωB97M-V": {"on_each_member's_sign": {"agree": 2, "disagree": 0}, "on_each_pair's_order": {"agree": 1, "disagree": 0}, "mean_difference": 7.25, "mean_absolute_difference_as_percent_of_the_mean_size": 15.7, "mean_absolute_difference_in_changes_between_members_as_percent_of_their_mean_size": 72.2}}}, {"quantity": "the path's highest free energy above the separate reactants at 25 °C, in kJ/mol", "methods_and_checks": ["Each cluster is a free molecule, whose name gives the bond that breaks after a dash, or as atoms 1 and 2 of its SMILES, and one step's rate isn't a film's etch rate. The functionals' values are def2-TZVPD single points by PySCF 2.15.1, in SMD water unless another continuum is named, on B3LYP-D4's structures, which a learned potential proposed, and with B3LYP-D4's vibrations. Any CCSD(T) is Psi4 1.11's DLPNO, with MP2's correction to the basis limit and ωB97M-V's solvation. The separate reactants are the cluster alone, and the etchant with its waters, each at 1 mol/L but for water, which is pure. Every method's barrier is along the path whose top is the lowest found by ωB97M-V, though it may start from a minimum beside that path, and every method's highest free energy is on that same path, which needn't be the lowest by the other methods. These calculations missed their check against measurements. ωB97M-V's barriers are 13 kJ/mol (17%) off on average for molecules in water, and order 49 of 53 clearly different pairs rightly, but its differences are about as far off as the measured ones are large. Against films' etch rates it's 27 kJ/mol (30%) off for Si, Ge and their compounds, and 44 (54%) too low for metals' oxides. It orders only 24 of 35 clear pairs of films rightly, and wrongly makes nitride faster than silica in dilute HF, and Ge slower than Si in H₂O₂.", "The etchant's parts start together, and the cost of bringing them together from a dilute bath is left out."], "members": [{"member": "Si(NH₂)₃–NH₂", "ωB97M-V": 10.7, "PBE0-D3(BJ)": 13.7, "r²SCAN-D4": 16.2, "LC-ωPBE-D3(BJ)": 11.3, "CCSD(T)": 8.2, "ωB97M-V in C-PCM": 16.6}, {"member": "Si(OH)₃–NH₂", "ωB97M-V": 17.3, "PBE0-D3(BJ)": 24.5, "r²SCAN-D4": 23.2, "LC-ωPBE-D3(BJ)": 21.4, "CCSD(T)": 14.3, "ωB97M-V in C-PCM": 15.6}], "agreement": {"margin": 4.0, "all methods": {"on_each_member's_sign": {"agree": 2, "disagree": 0}, "on_each_pair's_order": {"agree": 0, "disagree": 0, "too_close_to_tell": 1}}, "PBE0-D3(BJ) against ωB97M-V": {"on_each_member's_sign": {"agree": 2, "disagree": 0}, "on_each_pair's_order": {"agree": 1, "disagree": 0}, "mean_difference": 5.1, "mean_absolute_difference_as_percent_of_the_mean_size": 36.4, "mean_absolute_difference_in_changes_between_members_as_percent_of_their_mean_size": 63.6}, "r²SCAN-D4 against ωB97M-V": {"on_each_member's_sign": {"agree": 2, "disagree": 0}, "on_each_pair's_order": {"agree": 1, "disagree": 0}, "mean_difference": 5.7, "mean_absolute_difference_as_percent_of_the_mean_size": 40.7, "mean_absolute_difference_in_changes_between_members_as_percent_of_their_mean_size": 6.1}, "LC-ωPBE-D3(BJ) against ωB97M-V": {"on_each_member's_sign": {"agree": 2, "disagree": 0}, "on_each_pair's_order": {"agree": 1, "disagree": 0}, "mean_difference": 2.35, "mean_absolute_difference_as_percent_of_the_mean_size": 16.8, "mean_absolute_difference_in_changes_between_members_as_percent_of_their_mean_size": 53.0}, "CCSD(T) against ωB97M-V": {"on_each_member's_sign": {"agree": 2, "disagree": 0}, "on_each_pair's_order": {"agree": 1, "disagree": 0}, "mean_difference": -2.75, "mean_absolute_difference_as_percent_of_the_mean_size": 19.6, "mean_absolute_difference_in_changes_between_members_as_percent_of_their_mean_size": 7.6}, "ωB97M-V in C-PCM against ωB97M-V": {"on_each_member's_sign": {"agree": 2, "disagree": 0}, "on_each_pair's_order": {"agree": 0, "disagree": 0, "too_close_to_tell": 1}, "mean_difference": 2.1, "mean_absolute_difference_as_percent_of_the_mean_size": 27.1, "mean_absolute_difference_in_changes_between_members_as_percent_of_their_mean_size": 115.2}}}, {"quantity": "the free energy of the whole reaction with the neutral reagent, between separate molecules with no explicit water at 25 °C, in kJ/mol", "methods_and_checks": ["Each cluster is a free molecule, whose name gives the bond that breaks after a dash, or as atoms 1 and 2 of its SMILES, and one step's rate isn't a film's etch rate. The functionals' values are def2-TZVPD single points by PySCF 2.15.1, in SMD water unless another continuum is named, on B3LYP-D4's structures, which a learned potential proposed, and with B3LYP-D4's vibrations. Any CCSD(T) is Psi4 1.11's DLPNO, with MP2's correction to the basis limit and ωB97M-V's solvation. The separate reactants are the cluster alone, and the etchant with its waters, each at 1 mol/L but for water, which is pure.", "Against eight measured equilibria, ωB97M-V's net reactions are 28 kJ/mol (109%) too favourable for the four in which HF replaces a borate's OH, and 6 (47%) off on average for the rest."], "members": [{"member": "Si(NH₂)₃–NH₂", "ωB97M-V": -56.3, "PBE0-D3(BJ)": -59.8, "r²SCAN-D4": -58.8, "LC-ωPBE-D3(BJ)": -56.0, "CCSD(T)": -54.5, "ωB97M-V in C-PCM": -54.1}, {"member": "Si(OH)₃–NH₂", "ωB97M-V": -34.6, "PBE0-D3(BJ)": -37.6, "r²SCAN-D4": -37.9, "LC-ωPBE-D3(BJ)": -33.1, "CCSD(T)": -34.6, "ωB97M-V in C-PCM": -34.8}], "agreement": {"margin": 4.0, "all methods": {"on_each_member's_sign": {"agree": 2, "disagree": 0}, "on_each_pair's_order": {"agree": 1, "disagree": 0}}, "PBE0-D3(BJ) against ωB97M-V": {"on_each_member's_sign": {"agree": 2, "disagree": 0}, "on_each_pair's_order": {"agree": 1, "disagree": 0}, "mean_difference": -3.25, "mean_absolute_difference_as_percent_of_the_mean_size": 7.2, "mean_absolute_difference_in_changes_between_members_as_percent_of_their_mean_size": 2.3}, "r²SCAN-D4 against ωB97M-V": {"on_each_member's_sign": {"agree": 2, "disagree": 0}, "on_each_pair's_order": {"agree": 1, "disagree": 0}, "mean_difference": -2.9, "mean_absolute_difference_as_percent_of_the_mean_size": 6.4, "mean_absolute_difference_in_changes_between_members_as_percent_of_their_mean_size": 3.7}, "LC-ωPBE-D3(BJ) against ωB97M-V": {"on_each_member's_sign": {"agree": 2, "disagree": 0}, "on_each_pair's_order": {"agree": 1, "disagree": 0}, "mean_difference": 0.9, "mean_absolute_difference_as_percent_of_the_mean_size": 2.0, "mean_absolute_difference_in_changes_between_members_as_percent_of_their_mean_size": 5.5}, "CCSD(T) against ωB97M-V": {"on_each_member's_sign": {"agree": 2, "disagree": 0}, "on_each_pair's_order": {"agree": 1, "disagree": 0}, "mean_difference": 0.9, "mean_absolute_difference_as_percent_of_the_mean_size": 2.0, "mean_absolute_difference_in_changes_between_members_as_percent_of_their_mean_size": 8.3}, "ωB97M-V in C-PCM against ωB97M-V": {"on_each_member's_sign": {"agree": 2, "disagree": 0}, "on_each_pair's_order": {"agree": 1, "disagree": 0}, "mean_difference": 1.0, "mean_absolute_difference_as_percent_of_the_mean_size": 2.6, "mean_absolute_difference_in_changes_between_members_as_percent_of_their_mean_size": 11.1}}}]}